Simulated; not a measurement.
{"formula": "Sr2Mg6Si3", "space_group": "P-62m", "property": "electric field gradients and quadrupole couplings", "method": {"name": "r²SCAN", "program": "dft", "known_error": "In our tests on 74 crystals, 83 quadrupole couplings of various elements lay typically 10% from the measured ones, and within 25% four times in five, though small ones can be far off."}, "notes": ["The gradients are for atoms at rest. Vzz is the tensor's principal value of largest size. A coupling is the size of eQVzz/h, for the isotope's tabulated quadrupole moment Q (Stone, IAEA, INDC(NDS)-0833, 2021). A site's number counts its element's sites in the structure's order."], "caution": "Some of these results are doubtful; see the notes after them.", "structure": {"cell": {"a": 8.293, "c": 4.524}, "sites": [["Sr", "2c", "1/3", "2/3", 0], ["Mg", "3f", 0.2059, 0, 0], ["Mg", "3g", 0.7017, 0, 0.5], ["Si", "3g", 0.3709, 0, 0.5]], "relaxed_in": "r²SCAN", "starting_structure": "a calculated one from the Alexandria database"}, "values": {"sites": {"Sr": {"Vzz_1e21_V_per_m2": -1.24, "asymmetry": 0.0, "isotope": "87Sr", "quadrupole_coupling_size_MHz": 9.17, "highest_NQR_line_MHz": 1.53}, "Mg1": {"Vzz_1e21_V_per_m2": 1.13, "asymmetry": 0.51, "Vzz_axis": "at right angles to c", "isotope": "25Mg", "quadrupole_coupling_size_MHz": 5.43, "highest_NQR_line_MHz": 1.56}, "Mg2": {"Vzz_1e21_V_per_m2": -1.02, "asymmetry": 0.77, "Vzz_axis": "at right angles to c", "isotope": "25Mg", "quadrupole_coupling_size_MHz": 4.91, "highest_NQR_line_MHz": 1.35}, "Si": {"Vzz_1e21_V_per_m2": -1.62, "asymmetry": 0.86}}}, "ground_state": {"method": "r²SCAN", "program": "dft", "energy_above_hull_meV_per_atom": 60, "magnetic_order": "none"}, "notes_on_the_results": {"notes": ["At Sr and Si, a coarser mesh of k-points may change the gradient by up to a quarter, or by 0.04 × 10²¹ V/m² where it is small.", "Where the asymmetry is near 1, Vzz's sign and axis say little."]}, "run_times": {"this_property": ["r²SCAN single point with electric field gradients (11 atoms, 896 k-points): 12 s on 16 vCPUs (AMD EPYC).", "r²SCAN single point with electric field gradients (11 atoms, 396 k-points): 22 s on 4 vCPUs (AMD EPYC).", "Together these used 4.7 vCPU-minutes."]}}